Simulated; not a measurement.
{"formula": "Ag3Ni3PdO8", "space_group": "C2/m", "property": "magnetic ground state among collinear orders", "method": {"name": "r²SCAN+U (U = 2.4 eV on Ni)", "program": "dft", "known_error": "On oxides and halides with a U in our tests, it told rightly whether a magnet has a net moment or is an antiferromagnet in 158 of 184, missed measured ordered moments by 0.3 μB on average, and gave an order to 10 of 11 that really have none. Its competing phases and elements may have used any of our builds. Put on one zero, their energies agreed within 0.13 meV per atom in nine of ten, but about one magnetic run in fifty ended in another state."}, "notes": ["The moments are spins alone, and a site's is that within a sphere whose radius is about 0.4 of its atom's shortest bond.", "A label such as Ni1 counts that element's sites, in the structure's order.", "Moments that are too large can reverse the polarisation's sign, as they do in iron."], "caution": "Some of these results are doubtful; see the notes after them.", "values": {"magnetic_order": "ferrimagnetic", "kind_of_order_is_decided_in_this_method": false, "net_moment_μB_per_formula_unit": 0.84, "magnetisation_T": 0.053, "site_moments_μB": {"Ni1": -1.25, "Ni2": 1.09, "Pd": -0.03, "O1": -0.13, "O2": -0.12, "O3": 0.09}, "spin_polarisation_at_fermi_level_percent": -53, "list_of_orders": [{"order": "parallel spins", "energy_meV_per_magnetic_atom": 0}, {"order": "the ground state's order (spins opposed in none of the Ni2–Ni2 pairs at 2.91 Å, all of the Ni1–Ni2 pairs at 2.97 Å and none of the Ni2–Ni2 pairs at 6.28 Å)", "energy_meV_per_magnetic_atom": 2.7}, {"order": "spins opposed in none of the Ni2–Ni2 pairs at 2.91 Å, none of the Ni1–Ni2 pairs at 2.97 Å and all of the Ni2–Ni2 pairs at 6.28 Å", "energy_meV_per_magnetic_atom": 9.3}, {"order": "spins opposed in all of the Ni2–Ni2 pairs at 2.91 Å, half of the Ni1–Ni2 pairs at 2.97 Å and all of the Ni2–Ni2 pairs at 6.28 Å", "energy_meV_per_magnetic_atom": 10.2}]}, "structure": {"cell": {"a": 10.426, "b": 5.776, "c": 7.438, "beta": 124.23}, "sites": [["Ag", "2a", 0, 0, 0], ["Ag", "4e", 0.25, 0.25, 0], ["Ni", "2c", 0, 0, 0.5], ["Ni", "4f", 0.25, 0.25, 0.5], ["Pd", "2d", 0, 0.5, 0.5], ["O", "4i", 0.1106, 0, 0.3386], ["O", "4i", 0.3924, 0, 0.652], ["O", "8j", 0.1454, 0.2417, 0.6701]], "relaxed_in": "r²SCAN+U (U = 2.4 eV on Ni)", "starting_structure": "a calculated one from the Alexandria database"}, "ground_state": {"method": "r²SCAN+U", "program": "dft", "energy_above_hull_meV_per_atom": 36}, "notes_on_the_results": {"notes": ["By their coarse meshes of k-points, the list's energies can be several meV off.", "The polarisation is averaged over about 0.1 eV, and is negative since it favours the minority spin.", "The magnetic order is undecided, since the lowest states are too close to rank with confidence. One of them has a net moment of 3.0 μB per formula unit, and the values are for another. Spins are parallel out to 2.89 Å, and opposed in all of the Ni1–Ni2 pairs at 2.98 Å.", "This is the lowest state found from 14 collinear starts. The list's distances and energies, per Ni, are from rougher runs with fewer k-points, on the structure relaxed from parallel spins. With the two compared states relaxed and with the full k-points, this state lies 0.3 meV per Ni below parallel spins. The list leaves out further states, from +40 up.", "The electrons with a U may settle in several states, and this is the lowest that a search found in this cell.", "The crystal comes out as a metal with its U, which suits insulators: a U favours moments, and an order of charges or orbitals that would open a gap can be missed."]}}